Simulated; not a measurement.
{"formula": "Pb2As2Po5", "space_group": "P-3m1", "property": "electric field gradients and quadrupole couplings", "method": {"name": "r²SCAN+rVV10", "program": "dft", "known_error": "In our tests on 74 crystals, 83 quadrupole couplings of various elements lay typically 10% from the measured ones, and within 25% four times in five, though small ones can be far off."}, "notes": ["The gradients are for atoms at rest. Vzz is the tensor's principal value of largest size. A coupling is the size of eQVzz/h, for the isotope's tabulated quadrupole moment Q (Stone, IAEA, INDC(NDS)-0833, 2021). A site's number counts its element's sites in the structure's order.", "Spin–orbit coupling is left out, which can move the gradients at and beside Pb and Po. In our tests it moved some heavy elements' by next to nothing, and Bi's in Bi₂Se₃ by over half.", "The remaining notes are on the crystal's structure and ground state.", "Nearly all the compounds of Po from which the hull is built are copies of like elements' compounds, so a missing competing phase is likelier than usual."], "caution": "The crystal's structure or ground state is in some doubt; see the notes after the results.", "structure": {"cell": {"a": 4.391, "c": 17.511}, "sites": [["Pb", "2d", "1/3", "2/3", 0.1184], ["As", "2c", 0, 0, 0.3396], ["Po", "1a", 0, 0, 0], ["Po", "2d", "1/3", "2/3", 0.426], ["Po", "2d", "1/3", "2/3", 0.7639]], "relaxed_in": "r²SCAN+rVV10", "starting_structure": "a guess, made by putting other elements into a structure that a learned potential had relaxed, and scaling its cell"}, "values": {"sites": {"Pb": {"Vzz_1e21_V_per_m2": -1.09, "asymmetry": 0.0}, "As": {"Vzz_1e21_V_per_m2": -2.32, "asymmetry": 0.0, "Vzz_axis": "along c", "isotope": "75As", "quadrupole_coupling_size_MHz": 17.4, "highest_NQR_line_MHz": 8.71}, "Po1": {"Vzz_1e21_V_per_m2": 27.9, "asymmetry": 0.0}, "Po2": {"Vzz_1e21_V_per_m2": -16.9, "asymmetry": 0.0}, "Po3": {"Vzz_1e21_V_per_m2": 14.3, "asymmetry": 0.0}}}, "ground_state": {"method": "r²SCAN+rVV10", "program": "dft", "energy_above_hull_meV_per_atom": 85, "magnetic_order": "none"}, "notes_on_the_results": {"notes": ["By Löwdin's projections, As's p orbital along the axis of Vzz holds 1.07 electrons, and the two across it 1.03 each on average. These counts move charge from anions to cations, so they compare only between sites with like neighbours, and to about 0.03 electron. In our tests an imbalance of under 0.2 electron followed the gradient poorly.", "At Pb, Po1, Po2 and Po3, a coarser mesh of k-points may change the gradient by up to a quarter, or by 0.04 × 10²¹ V/m² where it is small.", "We haven't compared a gradient at Pb, Po1, Po2 and Po3 with measurement, so the known error doesn't cover it.", "The remaining notes are on the crystal's structure and ground state.", "The ground state's bands, in r²SCAN+rVV10, touch or overlap only slightly, and that functional can close a real gap.", "Spin–orbit coupling takes the ground state's density of states at the Fermi level from 0.00 to 0.06 per eV per atom."]}, "run_times": {"this_property": ["r²SCAN+rVV10 single point with electric field gradients, 2 runs (9 atoms): 36 s (900 k-points) and 59 s (1,815 k-points) on 16 vCPUs (Intel Xeon).", "r²SCAN+rVV10 single point (9 atoms, 363 k-points): 20 s on 16 vCPUs (Intel Xeon).", "Together these used 31 vCPU-minutes."]}}